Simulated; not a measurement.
{"material": "amorphous Al₅₅Zr₂₅Ba₂₀ oxynitride with 13% N", "family": "amorphous high-κ oxides", "design": {"base": "Al", "second": "Zr", "second_percent": 25, "third": "Ba", "third_percent": 20, "fourth": null, "fourth_percent": 0, "nitrogen": 13}, "nominal_atomic_percent": {"Al": 22.62, "Ba": 8.22, "N": 7.65, "O": 51.23, "Zr": 10.28}, "method": "One cell of this glass, which learned potentials quenched from the melt and DFT then relaxed. One cell's values scatter about the glass's. Springs kept the hot anions from pairing. So fast a quench leaves more disorder than a real glass has, and the composition may really crystallise or unmix. VASP then calculated the cells in r²SCAN+rVV10 at one k-point, without spin. A cell counts as relaxed if no force is over 0.15 eV/Å. A learned potential proposes how the ions follow a strain or a field, and directions in which it slides are pinned. That can leave one cell's modulus a fifth too high. The moduli are Voigt's averages, an upper bound. Neighbours are counted within 1.32 times the cation's usual distance to its three nearest anions, and their means are over the cations. The mean bond length averages each kind of bond's median. The formation energy is from the elements' crystals and molecules, whose runs had their own cutoff and k-meshes, with no correction. The electrons' responses are plain r²SCAN's. The spectrum is of independent electrons on a finer mesh, with the empty bands raised by HSE06's shift. Tauc's line is fitted where α is 30,000 to 200,000 per cm, and no gap is given where it ends well below the cells' lowest transitions. The index is at 633 nm, from ε∞ in a finite field, with that spectrum's dispersion.", "check_against_measurements": {"summary": "Against measurements on dense films and bulk glasses of oxides and oxynitrides, this method's mean error, and its root-mean-square error in a change, were: density 1% low and 5% (45 cases); Young's modulus 18% low and 21% (29 cases); index 1% high and 3% (34 cases); dielectric constant κ 3% low and 37% (76 cases); Tauc gap 13% low and 23% (31 cases, and 1 with no value). Over amorphous materials of all sorts, they were 1% high and 2% for 50 bond lengths, and 1% high and 13% for 53 coordination numbers. No formation energy or thermal conductivity was compared.", "properties": {"density": {"bar": "met", "least_change_taken_as_resolved": "12%"}, "Young's modulus": {"bar": "missed, with an error in a change of 21% (23% among films), against a bar of 11% and 64% for predicting no change", "least_change_taken_as_resolved": "26%"}, "refractive index": {"bar": "missed, with an error in a change of 4.1% among films, against a bar of 3.5% and 19% for predicting no change", "least_change_taken_as_resolved": "7%"}, "dielectric constant κ": {"bar": "missed, with an error in a change of 37% (45% among films), against a bar of 15% and 90% for predicting no change", "least_change_taken_as_resolved": "57%"}, "Tauc gap": {"bar": "missed, with an error in a change of 23%, against a bar of 9% and 39% for predicting no change", "least_change_taken_as_resolved": "26%"}, "mean bond length": {"bar": "missed, with an error in a change of 2.7% among films, against a bar of 2% and 22% for predicting no change", "least_change_taken_as_resolved": "4%"}, "mean coordination number": {"bar": "missed, with an error in a change of 13% (15% among films), against a bar of 10% and 69% for predicting no change", "least_change_taken_as_resolved": "17%"}}}, "atoms_in_the_cell": {"Al": 21, "Ba": 8, "N": 7, "O": 49, "Zr": 10}, "density_g_per_cm3": 4.303, "youngs_modulus_gpa": 103.006, "mean_coordination": 5.231, "mean_bond_length_angstrom": 2.156, "formation_energy_ev_per_atom": -3.096, "bulk_modulus_gpa": 82.577, "shear_modulus_gpa": 39.86, "failures": [], "structure_from_the_learned_potential": {"cubic_cell_side_angstrom": 11.02, "positions_angstrom": {"Al": [[1.382, 4.722, 6.002], [5.168, 7.739, 3.386], [5.193, 2.037, 9.26], [7.25, 7.342, 5.629], [8.982, 4.64, 5.514], [0.772, 10.616, 5.393], [2.11, 0.239, 2.582], [7.144, 2.038, 6.778], [10.59, 10.281, 1.818], [7.864, 3.52, 10.288], [1.23, 2.241, 1.333], [5.424, 10.184, 1.796], [4.293, 1.422, 6.459], [2.633, 2.235, 4.514], [5.066, 4.672, 10.673], [2.475, 7.9, 5.127], [1.83, 0.977, 7.674], [2.676, 8.508, 1.979], [8.224, 8.539, 0.828], [7.925, 9.231, 3.468], [0.288, 9.475, 8.435]], "Ba": [[4.941, 4.786, 6.193], [9.304, 1.994, 3.399], [7.415, 5.392, 2.073], [2.564, 6.957, 8.492], [2.74, 5.222, 2.435], [10.355, 7.235, 4.247], [8.001, 10.959, 9.862], [8.604, 6.592, 8.629]], "N": [[5.479, 2.275, 7.457], [3.331, 7.749, 3.51], [8.232, 8.842, 5.221], [4.01, 9.292, 0.862], [6.031, 9.448, 3.425], [9.906, 9.264, 0.428], [10.637, 4.186, 6.22]], "O": [[4.138, 3.464, 9.724], [1.577, 6.423, 5.597], [1.706, 0.655, 4.287], [3.61, 8.166, 6.463], [4.389, 6.233, 10.262], [6.084, 6.656, 4.473], [1.194, 10.458, 7.201], [1.448, 9.691, 9.808], [8.854, 3.387, 0.718], [8.315, 7.826, 2.434], [3.159, 1.034, 8.8], [1.771, 7.321, 1.008], [0.918, 2.644, 10.677], [9.315, 3.943, 9.248], [1.25, 5.069, 9.968], [0.69, 2.189, 8.181], [6.764, 4.854, 10.359], [2.526, 0.844, 0.793], [7.386, 7.625, 10.569], [6.882, 2.209, 9.819], [6.295, 7.424, 7.133], [4.857, 0.919, 10.705], [2.43, 4.511, 7.479], [1.306, 9.684, 2.201], [3.922, 0.078, 2.801], [1.056, 8.969, 4.991], [9.177, 10.355, 2.879], [5.412, 7.024, 1.746], [0.245, 0.922, 1.968], [2.352, 3.95, 4.753], [7.924, 3.583, 6.457], [4.462, 2.058, 4.72], [2.616, 2.367, 2.599], [6.08, 0.997, 2.258], [4.66, 10.757, 6.042], [0.483, 3.824, 1.857], [9.657, 9.833, 8.071], [8.58, 1.373, 7.605], [8.557, 6.248, 6.008], [4.819, 3.851, 1.246], [4.496, 9.09, 9.206], [8.891, 4.501, 3.821], [6.883, 10.226, 7.634], [10.0, 6.227, 0.242], [7.248, 0.968, 5.297], [10.215, 0.333, 5.508], [0.12, 7.737, 8.851], [6.77, 9.647, 0.771], [2.587, 1.766, 6.341]], "Zr": [[5.225, 9.13, 7.318], [5.599, 0.291, 4.265], [5.377, 7.866, 10.953], [2.114, 3.485, 9.204], [4.413, 1.853, 1.473], [0.188, 7.784, 10.905], [3.226, 10.518, 10.353], [10.624, 4.293, 0.151], [9.917, 2.908, 7.614], [8.622, 10.445, 6.443]]}}, "structure_relaxed_by_dft": {"cubic_cell_side_angstrom": 11.011, "positions_angstrom": {"Al": [[1.392, 4.736, 5.984], [5.165, 7.722, 3.378], [5.115, 1.982, 9.225], [7.26, 7.334, 5.638], [9.023, 4.66, 5.498], [0.761, 10.645, 5.408], [2.119, 0.249, 2.569], [7.125, 2.08, 6.773], [10.585, 10.262, 1.831], [7.841, 3.479, 10.235], [1.229, 2.23, 1.313], [5.409, 10.177, 1.786], [4.299, 1.426, 6.447], [2.633, 2.236, 4.499], [5.064, 4.639, 10.659], [2.466, 7.913, 5.119], [1.884, 0.965, 7.68], [2.656, 8.492, 1.979], [8.205, 8.514, 0.835], [7.916, 9.232, 3.486], [0.278, 9.491, 8.443]], "Ba": [[4.883, 4.863, 6.206], [9.353, 2.04, 3.417], [7.427, 5.369, 2.035], [2.546, 6.999, 8.499], [2.748, 5.215, 2.421], [10.369, 7.229, 4.185], [8.019, 10.997, 9.914], [8.589, 6.523, 8.629]], "N": [[5.46, 2.336, 7.433], [3.326, 7.741, 3.508], [8.197, 8.871, 5.252], [3.999, 9.256, 0.867], [6.018, 9.436, 3.418], [9.89, 9.233, 0.45], [10.661, 4.167, 6.212]], "O": [[4.09, 3.42, 9.763], [1.563, 6.432, 5.562], [1.673, 0.676, 4.263], [3.62, 8.141, 6.45], [4.364, 6.196, 10.259], [6.087, 6.654, 4.477], [1.201, 10.455, 7.21], [1.446, 9.698, 9.8], [8.812, 3.348, 0.694], [8.285, 7.824, 2.45], [3.291, 0.964, 8.728], [1.731, 7.302, 1.03], [0.925, 2.664, 10.657], [9.324, 3.859, 9.22], [1.19, 5.112, 9.94], [0.74, 2.177, 8.192], [6.76, 4.837, 10.301], [2.516, 0.846, 0.774], [7.389, 7.575, 10.583], [6.8, 2.197, 9.818], [6.302, 7.394, 7.146], [4.858, 0.86, 10.715], [2.434, 4.556, 7.464], [1.31, 9.687, 2.198], [3.931, 0.082, 2.772], [1.049, 8.994, 4.996], [9.194, 10.347, 2.925], [5.397, 6.984, 1.747], [0.218, 0.92, 1.922], [2.371, 3.957, 4.742], [7.983, 3.568, 6.406], [4.458, 2.039, 4.69], [2.604, 2.36, 2.587], [6.091, 0.997, 2.244], [4.68, 10.748, 6.039], [0.457, 3.8, 1.855], [9.646, 9.881, 8.099], [8.509, 1.389, 7.649], [8.592, 6.265, 6.001], [4.841, 3.853, 1.259], [4.489, 9.043, 9.203], [8.953, 4.562, 3.792], [6.88, 10.217, 7.68], [9.948, 6.203, 0.267], [7.247, 0.979, 5.31], [10.221, 0.439, 5.606], [0.09, 7.75, 8.838], [6.748, 9.616, 0.76], [2.587, 1.76, 6.32]], "Zr": [[5.232, 9.114, 7.315], [5.615, 0.294, 4.252], [5.377, 7.836, 10.944], [2.09, 3.544, 9.19], [4.421, 1.852, 1.462], [0.155, 7.75, 10.898], [3.243, 10.48, 10.352], [10.58, 4.266, 0.145], [9.944, 2.834, 7.551], [8.594, 10.473, 6.475]]}}, "run_times": ["melt and quench on the learned potential PET-MAD-S 1.6 (with VASP's single points, to correct its pressure), 6 runs (95 to 104 atoms): 3,603 to 7,290 s each on 4 vCPUs (AMD EPYC, Intel Xeon).", "r²SCAN+rVV10 relaxation in VASP, 6 runs (95 to 104 atoms): 446 to 1,384 s each on 16 vCPUs (AMD EPYC, Intel Xeon).", "r²SCAN response to a field in VASP, 4 runs (97 to 104 atoms): 1,178 to 1,923 s each on 16 vCPUs (AMD EPYC).", "r²SCAN+rVV10 force constants in VASP, 4 runs (97 to 104 atoms): 501 to 4,956 s each on 16 vCPUs (AMD EPYC).", "r²SCAN+rVV10 elastic constants in VASP, 6 runs (95 to 104 atoms): 721 to 1,207 s each on 16 vCPUs (AMD EPYC, Intel Xeon).", "HSE06 levels in VASP, 4 runs (97 to 104 atoms): 248 to 424 s each on 16 vCPUs (AMD EPYC).", "r²SCAN optical spectrum in VASP, 4 runs (97 to 104 atoms): 811 to 1,325 s each on 16 vCPUs (AMD EPYC)."]}